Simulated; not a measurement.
{"formula": "TbBi2O4I", "space_group": "P4/mmm", "property": "elastic stiffness", "method": {"name": "r²SCAN, from the stresses under strains of about 1% with the atoms relaxed, at 0 K", "program": "our DFT code", "known_error": "In our tests of r²SCAN on semiconductors and insulators without moments, the bulk modulus was typically 6% from the measured one (167 crystals), and the shear modulus 4%, mostly too high (57)."}, "notes": ["The constants are the independent ones, in Voigt's notation, with x along a and y in the plane of a and b.", "The first three moduli are a polycrystal's, as Hill's means of Reuss's and Voigt's bounds, and they give the sound speeds and the Debye temperature. The hydrostatic bulk modulus is a single crystal's, in the limit of zero pressure. The minimum conductivity is Cahill's estimate of what vibrations alone would carry in the same solid fully disordered, at high temperature, and isn't the crystal's.", "An elastically stable crystal can still have unstable vibrations.", "With 4f held in the core, any softening from those electrons' order or their response to a strain is left out. In our tests on 19 such crystals of trivalent lanthanides, eight of them elements, the bulk modulus was typically 4% from the measured one.", "The values leave out spin–orbit coupling.", "The remaining notes are on the crystal's structure and ground state.", "Tb is calculated as trivalent, with its 4f electrons held in the core, so their moment and levels are left out. Its PAW file is pslibrary's, regenerated with an added f projector that was set by agreement with VASP.", "Tb's filled 4f level can really lie above the anions' bands, and narrow the gap greatly.", "The gap in r²SCAN is typically 20 to 30% too narrow, by our tests.", "With spin–orbit coupling a gap in r²SCAN is usually too narrow, so it needn't be nearer the real one than the gap without.", "The ground state's values with spin–orbit coupling are our DFT code's without it, plus the changes that VASP finds in r²SCAN, since our DFT code can't add it with our PAW files that hold 4f electrons in the core."], "caution": "The crystal's structure or ground state is in some doubt; see the notes after the results.", "structure": {"cell": {"a": 3.918, "c": 9.684}, "sites": [["Tb", "1a", 0, 0, 0], ["Bi", "2h", 0.5, 0.5, 0.2549], ["O", "4i", 0, 0.5, 0.1426], ["I", "1b", 0, 0, 0.5]], "relaxed_in": "r²SCAN", "starting_structure": "a measured one from the Crystallography Open Database"}, "values": {"bulk_modulus_GPa": 73.0, "shear_modulus_GPa": 41.4, "young_modulus_GPa": 105, "poisson_ratio": 0.26, "elastically_stable": true, "elastic_constants_GPa": {"C11": 168, "C12": 82.7, "C13": 33.5, "C33": 83.9, "C44": 27.8, "C66": 81.1}, "density_g_per_cm3": 8.58, "hydrostatic_bulk_modulus_GPa": 66.0, "bulk_modulus_bounds_GPa": [66.0, 79.9], "shear_modulus_bounds_GPa": [37.5, 45.4], "universal_anisotropy_index": 1.3, "bulk_over_shear_modulus": 1.76, "young_moduli_along_x_y_z_GPa": [124, 124, 74.9], "linear_compressibilities_along_x_y_z_per_TPa": [2.68, 2.68, 9.78], "longitudinal_sound_speed_km_per_s": 3.87, "transverse_sound_speed_km_per_s": 2.2, "mean_sound_speed_km_per_s": 2.44, "debye_temperature_K": 275, "minimum_lattice_thermal_conductivity_W_per_m_K": 0.66}, "ground_state": {"method": "r²SCAN", "program": "our DFT code", "energy_above_hull_meV_per_atom": 0, "magnetic_order_without_4f_moments": "none"}, "notes_on_the_results": {"notes": ["The remaining notes are on the crystal's structure and ground state.", "The ground state's band edges weren't searched for again with spin–orbit coupling, so its gap with that may be too wide."]}, "run_times": {"this_property": ["Our DFT code, r²SCAN relaxation in a fixed cell for the elastic constants, 2 runs (8 atoms, 128 k-points, 5 steps): 12 s each on 16 vCPUs (AMD EPYC).", "Our DFT code, r²SCAN relaxation in a fixed cell for the elastic constants, 3 runs (8 atoms, 128 k-points): from 7 s (1 step) to 20 s (4 steps) on 4 vCPUs (AMD EPYC), summing to 45 s.", "Together these used 9.4 vCPU-minutes."]}}